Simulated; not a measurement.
{"formula": "Tl2SnO3", "space_group": "Pnma", "property": "lattice thermal conductivity", "of": {"temperature_K": 300}, "method": {"name": "the phonons' Boltzmann equation with three-phonon, four-phonon and isotope scattering, and wave-like tunnelling between branches, on forces from r²SCAN", "program": "The DFT code, phono3py 4.13 and FourPhonon 1.3, with our own scripts for the force constants", "known_error": "In our test of r²SCAN near 300 K on 7 crystals with such strongly damped phonons, it was typically a factor of 1.4 from the measured value, and mostly too low."}, "notes": ["The crystal is taken as perfectly ordered, and any mixing of its elements on one kind of site, as in a solid solution, would usually lower the conductivity, and greatly if their masses differ widely.", "The conductivity is a mean over directions, for the perfect lattice as it is at 0 K, whether or not that survives to this temperature.", "The force constants were fitted to the forces in 58 randomly displaced supercells, with Born charges found by perturbation theory with r²SCAN.", "The strongest bonds set the cubic forces' share, which says little of a loosely held atom.", "The carriers' medians are weighted by the heat that each mode carries, and that of the free path needn't be the product of the other two. These medians follow whichever modes still carry the heat, so more scattering can raise them.", "The carriers' speed along a direction is only its part that way, and the figures that name no direction are of the mean.", "Branches are counted from the lowest at each wavevector.", "The phonons' mesh has 225 wavevectors, and a listed mode's share of the heat is that of all its equivalent wavevectors together. The modes nearest Γ also stand for the longer waves that the mesh misses, so their shares, and those of the lowest frequencies, depend on the mesh. The four-phonon rates are sampled at random, so the lifetime and share of a mode that is scattered mostly that way can be far off.", "Tunnelling between branches is in the conductivity, and is left out of the shares of the heat and of the medians.", "An element's sites are numbered in the order in which the structure lists them.", "Wavevectors q are in the reciprocal axes of the conventional cell.", "The vibrations are calculated without spin–orbit coupling, which can shift them with such heavy atoms.", "The remaining notes are on the crystal's structure and ground state.", "The gap in r²SCAN is typically 20 to 30% too narrow, by our tests."], "caution": "Some of these results are doubtful; see the notes after them.", "structure": {"cell": {"a": 10.265, "b": 3.247, "c": 12.603}, "sites": [["Tl", "4c", 0.1416, 0.25, 0.1063], ["Tl", "4c", 0.2975, 0.25, 0.3469], ["Sn", "4c", 0.0348, 0.25, 0.6102], ["O", "4c", 0.049, 0.25, 0.3115], ["O", "4c", 0.2046, 0.25, 0.692], ["O", "4c", 0.3945, 0.25, 0.0123]], "relaxed_in": "r²SCAN", "starting_structure": "a calculated one from the Materials Project"}, "values": {"conductivity_W_per_m_K": 1.5, "conductivity_by_axis_W_per_m_K": {"a": 0.75, "b": 3.2, "c": 0.45}, "isotopically_pure_conductivity_W_per_m_K": 1.5, "conductivity_in_100_nm_grains_W_per_m_K": 1.3, "conductivity_by_axis_within_one_100_nm_grain_W_per_m_K": {"a": 0.64, "b": 3.0, "c": 0.4}, "frequency_below_which_heat_is_carried_in_100_nm_grains_cm-1": {"50%": 88, "90%": 235}, "percent_of_heat_by_the_lowest_three_branches_in_100_nm_grains": 14, "lattice_thermal_diffusivity_mm2_per_s": 0.72, "isochoric_heat_capacity_MJ_per_m3_K": 2.03, "heat_carriers": {"median_free_path_nm": 5.0, "median_speed_km_per_s": 1.6, "median_lifetime_ps": 1.8, "percent_of_heat_capacity_that_carries_half_the_heat": 3.9}, "heat_carriers_along_the_best_direction": {"median_speed_km_per_s": 1.8, "median_lifetime_ps": 1.7, "percent_of_heat_capacity_that_carries_half_the_heat": 2.9}, "heat_carriers_along_the_worst_direction": {"median_speed_km_per_s": 0.99, "median_lifetime_ps": 7.6, "percent_of_heat_capacity_that_carries_half_the_heat": 0.19}, "frequency_below_which_heat_is_carried_cm-1": {"50%": 76, "90%": 218}, "percent_of_heat_by_frequency_cm-1": {"0 to 50": 37, "50 to 100": 18, "100 to 150": 16, "150 to 200": 16, "200 to 250": 6, "250 to 300": 1, "300 to 350": 1, "350 to 400": 2, "over 400": 4}, "percent_of_heat_by_branch": {"1": 9, "2": 6, "3": 4, "4": 3, "5": 1, "6": 2, "7 to 72": 75}, "modes_that_carry_the_most_heat": [{"branch": 1, "at": "q = (1/5, 0, 0)", "equivalent_wavevectors": 2, "frequency_cm-1": 8, "speed_km_per_s": 1.2, "lifetime_ps": 160, "percent_of_heat": 2.5}, {"branch": 1, "at": "q = (0, 1/15, 0)", "equivalent_wavevectors": 2, "frequency_cm-1": 9, "speed_km_per_s": 1.3, "lifetime_ps": 89, "percent_of_heat": 1.8}, {"branch": 2, "at": "q = (0, 0, 1/3)", "equivalent_wavevectors": 2, "frequency_cm-1": 13, "speed_km_per_s": 1.4, "lifetime_ps": 40, "percent_of_heat": 1.4}, {"branch": 3, "at": "q = (2/5, 1/15, 0)", "equivalent_wavevectors": 4, "frequency_cm-1": 27, "speed_km_per_s": 2.2, "lifetime_ps": 15, "percent_of_heat": 1.3}, {"branch": 28, "at": "q = (2/5, 2/15, 1/3)", "equivalent_wavevectors": 8, "frequency_cm-1": 109, "speed_km_per_s": 4.3, "lifetime_ps": 1.9, "percent_of_heat": 1.1}, {"branch": 1, "at": "q = (1/5, 0, 1/3)", "equivalent_wavevectors": 4, "frequency_cm-1": 15, "speed_km_per_s": 1.1, "lifetime_ps": 32, "percent_of_heat": 1.1}, {"branch": 2, "at": "q = (1/5, 1/15, 1/3)", "equivalent_wavevectors": 8, "frequency_cm-1": 23, "speed_km_per_s": 1.3, "lifetime_ps": 13, "percent_of_heat": 1.0}, {"branch": 33, "at": "q = (2/5, 2/15, 1/3)", "equivalent_wavevectors": 8, "frequency_cm-1": 152, "speed_km_per_s": 4.2, "lifetime_ps": 1.7, "percent_of_heat": 1.0}], "heat_capacity_weighted_anharmonic_linewidth_percent_of_frequency": 5.2, "cubic_forces_at_classical_thermal_displacements_percent_of_harmonic": 17, "four_phonon_percent_of_heat_carrying_phonons_scattering": 15, "tunnelling_percent_of_conductivity": 15}, "ground_state": {"method": "r²SCAN", "program": "dft", "energy_above_hull_meV_per_atom": 0, "magnetic_order": "none"}, "notes_on_the_results": {"notes": ["The conductivity would be 20% higher without four-phonon scattering, and 1% lower in the relaxation-time approximation.", "Our own correction for the longest sound waves, which phono3py's mesh samples poorly, gives 5% of the conductivity.", "The grains' walls are taken to scatter every phonon. The conductivity in grains includes 0.23 W/(m K) of tunnelling, which was calculated again with the walls' scattering added to the modes' widths. The values by axis within one grain include tunnelling.", "Tunnelling isn't calculated again for the mean values without four-phonon scattering and with one isotope of each element, but is held at 0.22 W/(m K).", "By the fitted force constants, the lowest optical mode at Γ is 24 cm⁻¹, with 84% of its kinetic energy on Tl (43% on Tl2 and 41% on Tl1); and the lowest mode of the waves that double the cell, at q = (0, 0, 1/2), is 15 cm⁻¹, moving the atoms mostly along a, with 77% of its kinetic energy on Tl (41% on Tl1 and 36% on Tl2) and 16% on Sn. Under 40 cm⁻¹ the fit can be off by tens of cm⁻¹, and can hide a weak instability. A mode can be low because its atoms are heavy, so these shares needn't show which atom is held most loosely.", "At 300 K its phonons are strongly damped. Heat then also shifts their frequencies, which is left out, and can change the value by a third or more.", "A separate calculation of its harmonic spectrum, by frozen waves, found no imaginary mode at its own wavevectors."]}, "run_times": {"this_property": ["Drawing of randomly displaced supercells: 1 s on 4 vCPUs (Intel Xeon).", "r²SCAN single point, 62 runs: from 16 s (72 atoms, 2×2×2 k-mesh) to 70 s (120 atoms, 2×2×2 k-mesh) on 16 vCPUs (AMD EPYC), summing to 30 min.", "r²SCAN DFPT permittivity and Born charges with their ground state (24 atoms, 40 k-points, further k-points of its own for the field's response): 9.4 min on 4 vCPUs (Intel Xeon Platinum 8375C).", "phono3py and FourPhonon, phonon Boltzmann transport with three-phonon scattering and randomly sampled four-phonon processes, after a fit of force constants to given forces (24 atoms, 225 three-phonon q-points): 7.7 min on 16 vCPUs (Intel Xeon).", "Together these used 11 vCPU-hours."]}}